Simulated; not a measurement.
{"formula": "NaI", "space_group": "Fm-3m", "property": "sound speeds, the Debye temperature, and rough estimates of the thermal conductivity", "method": {"name": "Christoffel's equation for sound, starting from the crystal as relaxed in r²SCAN+rVV10", "program": "dft", "run_in": "r²SCAN+rVV10", "by_quantity": ["Debye temperature, longitudinal speed of sound, transverse speed of sound: r²SCAN+rVV10, from the elastic constants"], "in_general": "The elastic constants, from strained cells in the ground state's own method, give the speeds and the Debye temperature. Cahill's model gives the conductivity of a glass, and Slack's formula a rough one for the crystal, with no scattering calculated and the anharmonicity guessed from Poisson's ratio. In our test on 51 measured crystals, with r²SCAN's elastic constants, Slack's was typically off by a factor of 2.6, either way. The ground state's own program gives the stresses. Our own scripts fit the elastic constants to them, and apply the published formulas."}, "values": {"longitudinal_sound_speed_of_a_polycrystal_in_km/s": 2.97, "shear_sound_speed_of_a_polycrystal_in_km/s": 1.7, "Debye_mean_of_the_sound_speeds_in_km/s": 1.87, "highest_sound_speed_in_any_direction_in_km/s": 3.28, "lowest_sound_speed_in_any_direction_in_km/s": 1.48, "acoustic_impedance_of_a_polycrystal_in_MRayl": 11.3, "Debye_temperature_from_the_elastic_constants_in_K": 174, "least_lattice_thermal_conductivity_at_300_K_by_Cahill's_model_in_W/(m_K)": 0.34, "lattice_thermal_conductivity_at_300_K_by_Slack's_formula_in_W/(m_K)": 3.6}, "structure": {"cell": {"a": 6.397}, "sites": [["Na", "4a", 0, 0, 0], ["I", "4b", 0.5, 0.5, 0.5]], "relaxed_in": "r²SCAN+rVV10", "starting_structure": "a measured one from the Crystallography Open Database"}, "notes_on_the_results": {"notes": ["Sound, from the elastic constants by the DFT code's r²SCAN+rVV10: in a polycrystal 2.97 km/s lengthwise and 1.70 in shear, from a bulk modulus of 18.9 GPa, a shear modulus of 11.0 GPa and a density of 3.80 g/cm³. Its acoustic impedance is 11.3 MRayl.", "The three waves' speeds in km/s are 3.28, 1.48 and 1.48 along a. Over all directions they range from 1.48 to 3.28.", "Debye temperature: 174 K, from a mean speed of 1.87 km/s, which is over the single crystal's directions and weights the slowest waves most.", "Cahill's model gives 0.34 W/(m K) at 300 K for the conductivity that its lattice would have as a glass, which is roughly the least that it could have.", "Slack's formula gives 3.6 W/(m K) at 300 K, for 2 atoms in the primitive cell and a Grüneisen parameter of 1.53, which is only guessed from Poisson's ratio, 0.26. No scattering of phonons was calculated."]}, "run_times": {"this_calculation": ["r²SCAN+rVV10 relaxation in a fixed cell for the elastic constants, 2 runs (2 atoms, 7×7×7 k-mesh, 1 step): 5 to 6 s each on 4 vCPUs (Intel Xeon)."]}}